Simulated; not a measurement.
{"material": "amorphous Bi₅₈Hf₂₄Ta₁₈ oxide", "family": "optical oxide films and glasses", "design": {"base": "Bi", "second": "Hf", "second_percent": 24, "third": "Ta", "third_percent": 18, "fourth": null, "fourth_percent": 0}, "nominal_atomic_percent": {"Bi": 20.71, "Hf": 8.57, "O": 64.29, "Ta": 6.43}, "method": "One cell of this glass, which learned potentials quenched from the melt and DFT then relaxed. One cell's values scatter about the glass's. Springs kept the hot anions from pairing. So fast a quench leaves more disorder than a real glass has, and the composition may really crystallise or unmix. VASP then calculated the cells in r²SCAN+rVV10 at one k-point, without spin. A learned potential proposes how the ions follow a strain or a field, and directions in which it slides are pinned. That can leave one cell's modulus a fifth too high. The moduli are Voigt's averages, an upper bound. Neighbours are counted within 1.32 times the cation's usual distance to its three nearest anions, and their means are over the cations. The mean bond length averages each kind of bond's median. The formation energy is from the elements' crystals and molecules, with no correction. The electrons' responses are plain r²SCAN's. The spectrum is of independent electrons on a finer mesh, with the empty bands raised by HSE06's shift. Tauc's line is fitted where α is 30,000 to 200,000 per cm, and no gap is given where it ends well below the cells' lowest transitions. The index is at 633 nm, from ε∞ in a finite field, with that spectrum's dispersion.", "check_against_measurements": {"summary": "Against measurements on dense films and bulk glasses of oxides and oxynitrides, this method's mean error, and its root-mean-square error in a change, were: density 1% low and 5% (45 cases); Young's modulus 18% low and 21% (29 cases); index 1% high and 3% (34 cases); dielectric constant κ 3% low and 37% (76 cases); Tauc gap 13% low and 23% (31 cases, and 1 with no value). Over amorphous materials of all sorts, they were 1% high and 2% for 50 bond lengths, and 1% high and 13% for 53 coordination numbers. No formation energy or thermal conductivity was compared.", "properties": {"density": {"bar": "met", "least_change_taken_as_resolved": "12%"}, "Young's modulus": {"bar": "missed, with an error in a change of 21% (23% among films), against a bar of 11% and 64% for predicting no change", "least_change_taken_as_resolved": "26%"}, "refractive index": {"bar": "missed, with an error in a change of 4.1% among films, against a bar of 3.5% and 19% for predicting no change", "least_change_taken_as_resolved": "7%"}, "dielectric constant κ": {"bar": "missed, with an error in a change of 37% (45% among films), against a bar of 15% and 90% for predicting no change", "least_change_taken_as_resolved": "57%"}, "Tauc gap": {"bar": "missed, with an error in a change of 23%, against a bar of 9% and 39% for predicting no change", "least_change_taken_as_resolved": "26%"}, "mean bond length": {"bar": "missed, with an error in a change of 2.7% among films, against a bar of 2% and 22% for predicting no change", "least_change_taken_as_resolved": "4%"}, "mean coordination number": {"bar": "missed, with an error in a change of 13% (15% among films), against a bar of 10% and 69% for predicting no change", "least_change_taken_as_resolved": "17%"}}}, "atoms_in_the_cell": {"Bi": 21, "Hf": 8, "O": 65, "Ta": 7}, "density_g_per_cm3": 8.658, "youngs_modulus_gpa": 65.547, "mean_coordination": 5.556, "mean_bond_length_angstrom": 2.168, "formation_energy_ev_per_atom": -2.32, "bulk_modulus_gpa": 53.749, "shear_modulus_gpa": 25.273, "failures": [], "structure_from_the_learned_potential": {"cubic_cell_side_angstrom": 11.839, "positions_angstrom": {"Bi": [[8.931, 9.926, 3.607], [10.2, 5.479, 2.77], [2.537, 8.47, 0.158], [6.601, 0.504, 4.303], [10.472, 3.693, 5.932], [0.268, 8.861, 2.796], [5.233, 4.204, 10.246], [6.295, 5.876, 2.13], [0.25, 2.274, 2.427], [2.674, 7.038, 9.116], [5.517, 9.774, 6.537], [11.256, 0.154, 5.197], [8.737, 10.856, 7.584], [6.033, 8.397, 11.074], [3.695, 3.366, 1.984], [4.744, 0.243, 9.838], [9.484, 3.013, 10.458], [10.841, 11.274, 11.764], [7.516, 6.072, 8.431], [10.581, 7.592, 6.333], [3.85, 2.592, 5.286]], "Hf": [[11.034, 5.56, 9.01], [0.057, 1.39, 8.741], [2.354, 8.463, 5.814], [7.191, 4.064, 5.097], [7.116, 11.438, 0.781], [1.622, 5.341, 4.9], [2.774, 11.339, 4.304], [4.776, 6.242, 5.269]], "O": [[7.65, 1.609, 0.774], [8.237, 3.186, 6.637], [10.489, 1.968, 3.881], [2.419, 4.297, 3.391], [5.42, 7.671, 1.146], [11.566, 5.302, 10.973], [4.396, 0.562, 4.877], [2.4, 6.241, 11.222], [8.903, 3.859, 1.877], [10.586, 7.934, 3.83], [7.456, 2.482, 3.676], [11.0, 9.795, 7.142], [4.774, 4.953, 1.115], [11.137, 7.552, 8.525], [5.863, 2.716, 6.062], [1.35, 8.522, 10.23], [6.906, 0.402, 7.309], [10.27, 5.512, 7.073], [4.07, 8.549, 10.473], [0.777, 6.629, 1.623], [11.02, 1.26, 6.976], [1.227, 5.437, 8.544], [4.286, 1.02, 11.776], [7.568, 9.168, 7.226], [11.576, 4.854, 4.267], [5.214, 10.121, 0.738], [1.321, 9.693, 4.477], [3.287, 2.323, 7.216], [2.176, 3.667, 0.599], [6.092, 9.861, 4.427], [8.325, 1.956, 9.069], [6.506, 5.686, 6.169], [10.878, 3.372, 8.898], [10.444, 1.517, 1.269], [1.469, 0.849, 4.886], [1.113, 3.926, 6.34], [6.636, 4.175, 8.634], [3.371, 10.2, 5.853], [1.589, 2.613, 9.086], [11.6, 4.151, 1.63], [2.914, 6.961, 4.511], [1.763, 8.68, 7.708], [10.79, 10.541, 2.725], [5.646, 0.122, 2.327], [6.093, 6.346, 10.129], [10.727, 1.073, 10.326], [5.544, 7.42, 3.579], [8.882, 10.868, 0.162], [0.818, 11.344, 8.806], [9.073, 5.292, 9.671], [3.737, 4.701, 8.911], [3.748, 9.987, 2.826], [2.508, 10.675, 0.257], [6.496, 11.412, 10.655], [7.262, 9.555, 1.991], [5.483, 2.084, 9.176], [0.724, 7.076, 5.776], [2.759, 0.61, 2.486], [10.738, 9.905, 10.069], [4.461, 7.877, 6.464], [8.297, 0.058, 2.786], [3.403, 4.992, 6.151], [8.94, 11.219, 5.489], [5.557, 4.76, 3.899], [8.942, 4.839, 4.508]], "Ta": [[2.325, 3.838, 7.889], [8.77, 2.037, 2.202], [0.188, 9.521, 8.779], [5.513, 9.165, 2.653], [6.968, 2.228, 7.82], [3.833, 11.551, 1.243], [1.064, 5.258, 0.418]]}}, "structure_relaxed_by_dft": {"cubic_cell_side_angstrom": 11.593, "positions_angstrom": {"Bi": [[8.708, 9.657, 3.343], [10.016, 5.397, 2.556], [2.678, 8.296, 0.111], [6.445, 0.533, 4.302], [10.333, 3.311, 6.039], [0.379, 8.525, 2.548], [5.377, 4.081, 10.174], [6.249, 6.057, 2.065], [0.227, 2.327, 2.762], [3.262, 6.717, 8.784], [5.203, 9.705, 6.485], [10.851, 11.075, 5.518], [8.255, 10.654, 8.352], [6.099, 8.513, 10.415], [3.913, 3.359, 1.99], [4.403, 0.285, 9.58], [9.19, 2.996, 10.028], [10.605, 11.106, 0.069], [7.46, 6.042, 8.139], [10.202, 7.476, 6.117], [3.639, 2.517, 5.215]], "Hf": [[10.919, 5.513, 8.718], [0.188, 1.234, 8.68], [2.017, 8.334, 5.886], [7.032, 4.091, 4.84], [6.908, 11.261, 0.672], [1.544, 5.186, 4.809], [2.572, 11.126, 4.26], [4.614, 6.236, 5.148]], "O": [[7.474, 1.58, 0.615], [8.074, 3.028, 6.266], [9.863, 2.237, 3.71], [2.405, 4.218, 3.27], [4.966, 7.638, 1.318], [11.531, 5.102, 10.592], [4.303, 0.465, 4.865], [2.529, 6.258, 10.825], [8.765, 3.846, 1.515], [10.382, 7.692, 3.646], [7.096, 2.555, 3.377], [0.133, 9.429, 6.634], [4.991, 4.847, 0.921], [10.855, 7.498, 8.287], [5.674, 2.73, 5.89], [0.899, 8.654, 10.464], [6.448, 0.332, 7.135], [9.975, 5.388, 6.822], [4.015, 8.612, 9.967], [1.052, 6.486, 1.519], [10.802, 0.994, 6.969], [1.382, 5.38, 8.253], [4.357, 1.118, 11.575], [6.806, 8.805, 8.369], [11.323, 4.519, 4.048], [5.019, 10.021, 0.687], [1.226, 9.493, 4.285], [3.121, 2.058, 7.148], [2.53, 3.657, 0.418], [5.975, 9.814, 4.414], [8.253, 1.642, 8.619], [6.303, 5.585, 6.077], [10.66, 3.321, 8.43], [10.303, 1.315, 1.346], [1.13, 0.72, 4.812], [1.109, 3.692, 6.209], [6.838, 3.997, 8.522], [3.114, 10.065, 5.935], [1.58, 2.586, 9.163], [11.554, 3.994, 1.413], [2.72, 6.903, 4.491], [1.91, 8.247, 7.923], [10.404, 9.982, 2.109], [5.534, 11.578, 2.38], [5.902, 6.262, 9.694], [10.556, 1.21, 10.191], [5.498, 7.475, 3.707], [8.597, 10.645, 11.475], [1.081, 11.057, 8.788], [9.032, 5.354, 9.515], [3.831, 4.379, 8.77], [3.507, 9.862, 2.761], [2.356, 10.667, 0.219], [6.209, 10.98, 10.237], [7.145, 9.291, 1.878], [5.398, 2.036, 8.999], [0.559, 6.828, 5.682], [2.69, 0.815, 2.55], [10.234, 9.979, 9.207], [4.217, 7.739, 6.472], [8.13, 0.061, 2.675], [3.332, 4.837, 6.024], [8.918, 10.245, 6.34], [5.355, 4.803, 3.698], [8.47, 5.165, 4.062]], "Ta": [[2.301, 3.686, 7.844], [8.594, 2.096, 2.133], [0.333, 9.243, 8.779], [5.307, 9.13, 2.592], [6.752, 2.155, 7.549], [3.662, 11.437, 1.238], [1.228, 5.049, 0.33]]}}, "run_times": ["melt and quench on the learned potential PET-MAD-S 1.6, 6 runs (98 to 103 atoms): 7,736 to 8,436 s each on 4 vCPUs (AMD EPYC).", "r²SCAN+rVV10 relaxation in VASP, 6 runs (98 to 103 atoms): 452 to 3,186 s each on 16 vCPUs (AMD EPYC, Intel Xeon).", "r²SCAN response to a field in VASP, 3 runs (98 to 101 atoms): 1,058 to 2,875 s each on 16 vCPUs (AMD EPYC, Intel Xeon).", "r²SCAN response to a field in VASP (again, by damped steps, as the Born charges had missed their sum rule), 2 runs (98 to 101 atoms): 2,173 to 2,662 s each on 16 vCPUs (AMD EPYC).", "r²SCAN+rVV10 force constants in VASP, 2 runs (98 to 101 atoms): 522 to 917 s each on 16 vCPUs (AMD EPYC).", "r²SCAN+rVV10 elastic constants in VASP, 6 runs (98 to 103 atoms): 886 to 1,719 s each on 16 vCPUs (AMD EPYC, Intel Xeon).", "HSE06 levels in VASP, 4 runs (98 to 101 atoms): 250 to 372 s each on 16 vCPUs (AMD EPYC, Intel Xeon).", "r²SCAN optical spectrum in VASP, 4 runs (98 to 101 atoms): 455 to 805 s each on 16 vCPUs (AMD EPYC, Intel Xeon).", "r²SCAN response to a field in VASP (again, by damped steps, as the Born charges had missed their sum rule), with no result: 4,949 s on 16 vCPUs (AMD EPYC).", "r²SCAN response to a field in VASP, with no result: 5,376 s on 16 vCPUs (AMD EPYC)."]}